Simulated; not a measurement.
{"formula": "InSb2Te4", "space_group": "Cmcm", "property": "band gap", "method": {"name": "HSE06, without phonons or spin–orbit coupling, but for the values that name the coupling", "program": "dft", "known_error": "In our tests HSE06 closed several narrow gaps, of up to 0.3 eV, and an optical one of 0.75 eV. A zero can also be false where the real crystal has a lower symmetry."}, "notes": ["The calculation keeps the crystal's symmetry, so it could miss a gap that needs orbitals or charges to order, or atoms to pair."], "caution": "The crystal's structure or ground state is in some doubt; see the notes after the results.", "values": {"band_gap_eV": 0.0, "band_gap_with_spin_orbit_eV": 0.0}, "structure": {"cell": {"a": 4.233, "b": 14.183, "c": 14.919}, "sites": [["In", "4c", 0, 0.0981, 0.25], ["Sb", "8f", 0, 0.3604, 0.062], ["Te", "4a", 0, 0, 0], ["Te", "4c", 0, 0.4534, 0.25], ["Te", "8f", 0, 0.2782, 0.625]], "relaxed_in": "r²SCAN+rVV10", "starting_structure": "a calculated one from the Alexandria database"}, "ground_state": {"method": "r²SCAN+rVV10", "program": "dft", "energy_above_hull_meV_per_atom": 103, "band_gap_eV": 0.0, "band_gap_with_spin_orbit_eV": 0.0, "magnetic_order": "none"}, "notes_on_the_results": {"notes": ["When HSE06 is made self-consistent with spin–orbit coupling, there is still no gap.", "The remaining notes are on the crystal's structure and ground state.", "Another structure of this formula, one from Alexandria in space group R-3m, lies 67 meV per atom below the crystal."]}, "run_times": {"this_property": ["HSE06 single point with band energies (14 atoms, 40 k-points, bands at 10 k-points): 74 s on 32 vCPUs (Intel Xeon).", "r²SCAN+SOC single point with band energies (14 atoms, 80 k-points, with a search for the band edges over many further k-points): 36 s on 16 vCPUs (Intel Xeon).", "HSE06+SOC single point with band energies (14 atoms, 40 k-points, bands at 3 k-points): 29 min on 8 vCPUs (Intel Xeon).", "r²SCAN single point (14 atoms, 24 k-points): 27 s on 4 vCPUs (Intel Xeon).", "r²SCAN single point (14 atoms, 192 k-points): 13 s on 16 vCPUs (Intel Xeon).", "r²SCAN single point with band energies (14 atoms, 96 k-points, bands at 130 k-points): 36 s on 16 vCPUs (Intel Xeon).", "Together these used 4.9 vCPU-hours."]}}